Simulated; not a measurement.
{"formula": "Cs3TcN3", "space_group": "C2/m", "property": "electric field gradients and quadrupole couplings", "method": {"name": "r²SCAN+rVV10", "program": "dft", "known_error": "In our tests on 74 crystals, 83 quadrupole couplings of various elements lay typically 10% from the measured ones, and within 25% four times in five, though small ones can be far off."}, "notes": ["The gradients are for atoms at rest. Vzz is the tensor's principal value of largest size. A coupling is the size of eQVzz/h, for the isotope's tabulated quadrupole moment Q (Stone, IAEA, INDC(NDS)-0833, 2021). A site's number counts its element's sites in the structure's order."], "caution": "Some of these results are doubtful; see the notes after them.", "values": {"sites": {"Cs1": {"Vzz_1e21_V_per_m2": 5.45, "asymmetry": 0.25, "isotope": "133Cs", "quadrupole_coupling_size_MHz": 0.452, "highest_NQR_line_MHz": 0.096}, "Cs2": {"Vzz_1e21_V_per_m2": 8.82, "asymmetry": 0.29, "isotope": "133Cs", "quadrupole_coupling_size_MHz": 0.732, "highest_NQR_line_MHz": 0.155}, "Cs3": {"Vzz_1e21_V_per_m2": 14.4, "asymmetry": 0.95, "isotope": "133Cs", "quadrupole_coupling_size_MHz": 1.19, "highest_NQR_line_MHz": 0.231}, "Tc": {"Vzz_1e21_V_per_m2": -8.5, "asymmetry": 0.68, "isotope": "99Tc", "quadrupole_coupling_size_MHz": 26.5, "highest_NQR_line_MHz": 4.25}, "N1": {"Vzz_1e21_V_per_m2": 3.62, "asymmetry": 0.41, "Vzz_axis": "at 46° to its shortest bond (to Tc)", "isotope": "14N", "quadrupole_coupling_size_MHz": 1.79, "highest_NQR_line_MHz": 1.53}, "N2": {"Vzz_1e21_V_per_m2": 3.49, "asymmetry": 0.08, "Vzz_axis": "at 89° to its shortest bond (to Tc)", "isotope": "14N", "quadrupole_coupling_size_MHz": 1.73, "highest_NQR_line_MHz": 1.33}}}, "structure": {"cell": {"a": 8.061, "b": 12.438, "c": 7.009, "beta": 104.36}, "sites": [["Cs", "4g", 0, 0.1764, 0], ["Cs", "4h", 0, 0.2701, 0.5], ["Cs", "4i", 0.3761, 0, 0.1673], ["Tc", "4i", 0.1551, 0, 0.6321], ["N", "4i", 0.0798, 0, 0.3383], ["N", "8j", 0.2348, 0.3829, 0.2612]], "relaxed_in": "r²SCAN+rVV10", "starting_structure": "a guess, made by putting other elements into another crystal's structure, and relaxing or resizing it with learned potentials"}, "ground_state": {"method": "r²SCAN+rVV10", "program": "dft", "energy_above_hull_meV_per_atom": 0, "magnetic_order": "none"}, "notes_on_the_results": {"notes": ["By Löwdin's projections, N1's p orbital along the axis of Vzz holds 1.23 electrons, and the two across it 1.40 each on average; N2's p orbital along the axis of Vzz holds 1.25 electrons, and the two across it 1.35 each on average. These counts move charge from anions to cations, so they compare only between sites with like neighbours, and to about 0.03 electron. In our tests an imbalance of under 0.2 electron followed the gradient poorly.", "Where the asymmetry is near 1, Vzz's sign and axis say little.", "The remaining notes are on the crystal's structure and ground state.", "At its size, the gap in r²SCAN+rVV10 is typically 20 to 40% too narrow, by our tests, and can be under half the real one."]}, "run_times": {"this_property": ["r²SCAN+rVV10 single point with electric field gradients (14 atoms, 128 k-points): 8 s on 16 vCPUs (AMD EPYC).", "r²SCAN+rVV10 single point (14 atoms, 128 k-points): 19 s on 16 vCPUs (Intel Xeon).", "Together these used 7.2 vCPU-minutes."]}}